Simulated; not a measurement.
{"formula": "Y4CoGa", "space_group": "C2/c", "property": "Bader charges", "method": {"name": "r²SCAN, with Bader's analysis of the density", "program": "our DFT code", "known_error": "In our tests on over 100 crystals, our DFT code's and VASP's mean charges of an element differed by 0.01 e in the median, and by about 0.3 e at most, in perchlorates, where our DFT code's match a calculation with all the electrons."}, "notes": ["Sites are numbered by element in the order of the structure's list, and are given only where an element's atoms differ by 0.05 e or more.", "A range is over the atoms of one site, which the magnetic order or its distortion makes unlike.", "A Bader charge is not an oxidation state: in a salt it's usually smaller, and in an alloy it also counts how the atoms share the space.", "Our own script averages the atoms' charges, and gives any maximum of the density on a bond between two like atoms of a non-metal or metalloid to those atoms.", "Electrons between the atoms, as in an electride, count as an atom's unless the density has a maximum there.", "The remaining notes are on the crystal's structure and ground state.", "r²SCAN puts the magnetic metals Cr, Fe and Co too low in energy beside many of their compounds, so one that has been made can seem unstable, most of all where that element is among its competing phases.", "r²SCAN can give a metal moments that are too large, or that the real one lacks, and can choose the wrong order."], "caution": "The crystal's structure or ground state is in some doubt; see the notes after the results.", "structure": {"cell": {"a": 8.913, "b": 13.146, "c": 6.221, "beta": 120.72}, "sites": [["Y", "8f", 0.1189, 0.1757, 0.0894], ["Y", "8f", 0.211, 0.4347, 0.2997], ["Co", "4e", 0, -0.0009, 0.25], ["Ga", "4e", 0, 0.6321, 0.25]], "relaxed_in": "r²SCAN", "starting_structure": "a calculated one from the Alexandria database"}, "values": {"mean_charges_e": {"Y": 1.17, "Co": -2.3, "Ga": -2.38}, "charges_of_unlike_sites_e": {"Y1": {"from": 1.15, "to": 1.23}, "Y2": 1.15}, "mean_basin_volumes_Å3": {"Y": 22.0, "Co": 29.2, "Ga": 39.3}}, "ground_state": {"method": "r²SCAN", "program": "our DFT code", "energy_above_hull_meV_per_atom": 69, "magnetic_order": "antiferromagnetic"}, "notes_on_the_results": {"notes": ["The remaining notes are on the crystal's structure and ground state.", "In its magnetic order, a distortion strains the crystal by up to 2.4% and shifts atoms by up to 0.08 Å, which is averaged out in the structure that is given."]}, "run_times": {"this_property": ["Our DFT code, r²SCAN single point with Bader charges (24 atoms, 168 k-points, spin-polarised): 4.0 min on 16 vCPUs (AMD EPYC)."]}}